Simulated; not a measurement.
{"property": "XPS core-level shifts at a defect", "host": "cuprite Cu₂O", "formula": "Cu2O", "space_group": "Pn-3m", "defect": "Cl on a site of O next to N on a site of O", "symbol": "Cl_O–N_O(0)", "charge": 0, "series": ["Core-level shifts of N in cuprite Cu₂O", "Core-level shifts of Cl in cuprite Cu₂O", "Core-level shifts of the host's atoms around a guest on a site of O next to N on a site of O in cuprite Cu₂O"], "method": "Every value is calculated by DFT, and not measured, in the plane-wave PAW program VASP 6.6.1. The cell has 120 sites, on a lattice from r²SCAN in our DFT code, with one mean-value k-point, a cutoff of 410 eV, a finer grid for the density than usual and the PAW files Cl_GW, Cu, N and O. The start is the lowest state of this charge in an earlier search of many sites, shapes and spins, in r²SCAN and HSE06. Its relaxation is in the meta-GGA r²SCAN, as a closed shell. That state's bonds, charges and core levels are used to choose at most three atoms, within 5.5 Å of the defect. On that structure, r²SCAN, the screened hybrid HSE06 and the GGA PBEsol give each one's binding energy as the difference of two total energies (ΔSCF), without and with a whole core hole. Its electron leaves the cell, the valence electrons relax, and the atoms and the other core electrons are held. The hole has no spin, and there is no spin–orbit coupling. Such an energy holds a constant of the PAW file, so only its shift is given, from a reference in the same supercell. Our own code aligns each cell with the perfect one by its far atoms' core levels, and takes out the potential of a charged defect's images, as Kumagai and Oba's point charges (Phys. Rev. B 89, 195205) in the crystal's calculated static permittivity. Bader charges are from critic2, with the smooth valence density summed in the whole density's basins, so they can differ from all-electron ones. The warm-ups start from neutral atoms' density, which in a charged cell draws a harmless warning from VASP's mixer (BRMIX).", "definitions": "A positive shift is to a higher binding energy. It's that between two peaks of one sample, with one Fermi level, in the limit of few defects. A defect that moves the Fermi level also moves all the peaks together, which isn't counted. A charged defect's own potential is counted, with no screening by free carriers or by a nearby defect of the other sign. The initial-state part is from the Kohn–Sham core level in the ground state, and the screening part is the rest, which is negative where the electrons screen the hole better than at the reference. The final state is the one that an SCF with a closed shell reached, and there are no satellites, widths or intensities. Few atoms lie beside a dilute defect, so a shift doesn't show that its peak could be seen. A small v is a vacancy.", "lab_check": "This method missed its lab check, whose mark was a mean miss of 25%. On 36 shifts of a host's atom with one or two known bonds changed, r²SCAN's mean miss was 0.63 eV, or 56% of the measured shifts' mean size (59% in HSE06 and 52% in PBEsol). Of the 34 that were measured at 0.3 eV or more, it gave 33 the right sign and 1 almost no shift, but it gave the smaller shift of Si–H in silicon the wrong sign. All are lines of O, C, Si, Ge or As, so no metal's line was checked, and none was measured at a lone defect in a bulk crystal. They are of the same bond at a surface, at an interface or in a film, where its strain, screening and charge differ. Our shift was too large in 13 of the 14 where our defect was charged (mostly O–H), and too small in 15 of the 22 where it was neutral. On 6 shifts between two forms of a guest, mostly in heavily doped or implanted samples, r²SCAN's mean miss was 2.55 eV (89%), with every sign right. Most of that miss is from two shifts in SiO₂ between forms of opposite charge, which it made about 2.5 times too large.", "known_error": "In our tests in r²SCAN, a cell about twice as large moved 35 shifts at 16 charged defects by a mean 0.02 eV (1.5% of their mean size) and at most 0.08, and 12 shifts at 6 neutral ones by a mean 0.04 eV (6%) and at most 0.15, at a deep defect in silicon. A cutoff of 600 eV with harder PAW files for the light elements moved 20 shifts by a mean 0.01 eV (0.7%). Like atoms' core levels in the perfect cells differ by up to 0.04 eV, and mostly by under 0.01, so a shift of under 0.1 eV means little. Searching 61 defects again, with three times the random moves, found a lower state at 7 of their 183 stable charges (4%).", "lines": [{"line": "N 1s", "atom": "N1", "which": "the defect's own N", "neighbours_in_r²SCAN": "5 Cu at 1.82 to 1.89 Å", "Bader_charge_in_r²SCAN_e": -1.2, "against": "the line of N_O(-1) in the same crystal", "shift_eV": {"r²SCAN": 1.32, "HSE06": 1.42, "PBEsol": 1.3}, "agreement_between_methods": "The three methods agree on the sign. They span 0.12 eV, or 9% of their mean size.", "parts_in_r²SCAN_eV": {"initial_state": 1.25, "screening": 0.07}, "alignment_and_images_included_in_r²SCAN_eV": 0.52, "reference_sites_in_r²SCAN": [{"neighbours": "4 Cu at 1.81 Å", "Bader_charge_e": -1.17}]}, {"line": "Cl 2p", "atom": "Cl2", "which": "the defect's own Cl", "neighbours_in_r²SCAN": "4 Cu at 2.14 to 2.80 Å", "Bader_charge_in_r²SCAN_e": -0.54, "against": "the line of Cl_O(+1) in the same crystal", "shift_eV": {"r²SCAN": -1.39, "HSE06": -1.52, "PBEsol": -1.35}, "agreement_between_methods": "The three methods agree on the sign. They span 0.17 eV, or 12% of their mean size.", "parts_in_r²SCAN_eV": {"initial_state": -1.41, "screening": 0.02}, "alignment_and_images_included_in_r²SCAN_eV": -0.47, "reference_sites_in_r²SCAN": [{"neighbours": "4 Cu at 2.13 Å", "Bader_charge_e": -0.55}]}, {"line": "Cu 2p", "atom": "Cu3", "which": "part of the defect itself, on no site of Cu's own or sharing one", "neighbours_in_r²SCAN": "1 O at 1.88 Å, 1 N at 1.89 Å, 5 Cu at 2.43 to 2.48 Å and 1 Cl at 2.80 Å", "Bader_charge_in_r²SCAN_e": 0.45, "against": "the line of Cu in the perfect crystal", "shift_eV": {"r²SCAN": 0.1, "HSE06": 0.0, "PBEsol": 0.16}, "agreement_between_methods": "The three methods don't settle the sign, as at least one is within 0.1 eV of zero. They span 0.16 eV.", "parts_in_r²SCAN_eV": {"initial_state": 0.06, "screening": 0.04}, "alignment_and_images_included_in_r²SCAN_eV": 0.07, "reference_sites_in_r²SCAN": [{"neighbours": "2 O at 1.84 Å", "Bader_charge_e": 0.55}]}], "structure_in_r²SCAN": {"shape": "One N lies on a 4-fold site of O, with 5 Cu at 1.82 to 1.89 Å. One Cl lies 0.54 Å from a 4-fold site of O, with 4 Cu at 2.14 to 2.80 Å. One Cu lies between the sites, with 1 O at 1.88 Å, 1 N at 1.89 Å, 5 Cu at 2.43 to 2.48 Å and 1 Cl at 2.80 Å. A 2-fold site of Cu is empty, 3.39 Å from the N, 1.30 Å from the Cl and 1.84 Å from the Cu.", "largest_force_eV_per_Å": 0.03, "triplet_above_the_closed_shell_at_this_structure_and_k_point_eV": 1.01, "nearest_and_most_shifted_atoms": {"columns": "atom, x, y and z (Å from the defect's middle), Bader charge (e), and initial-state shift (eV; Cl 2p, Cu 2p, N 1s and O 1s) from its own site in the perfect crystal, or for one of the defect's own atoms from its reference", "rows": ["N1 2.006 -0.619 -0.621 -1.20 +1.25", "Cl2 -1.806 -0.255 -0.273 -0.54 -1.41", "Cu3 0.818 0.404 0.432 +0.45 +0.06", "Cu4 3.115 -1.651 -1.625 +0.51 +0.03", "Cu5 1.196 0.347 -1.986 +0.48 +0.10", "Cu6 3.293 0.328 0.329 +0.49 -0.04", "Cu7 1.214 -1.995 0.347 +0.47 +0.11", "O8 0.020 1.599 1.651 -1.09 -0.34", "Cu9 -3.141 -1.668 0.616 +0.50 +0.26", "Cu10 -3.144 0.586 -1.712 +0.50 +0.26", "Cu11 -0.861 -1.635 -1.644 +0.52 +0.05", "Cu12 1.016 2.833 0.658 +0.53 -0.04", "Cu13 1.071 0.642 2.868 +0.53 -0.05", "Cu14 -1.116 2.610 2.642 +0.56 -0.06", "Cu15 -3.145 2.678 0.475 +0.57 -0.06", "Cu16 -3.141 0.477 2.675 +0.57 -0.05", "Cu17 3.235 -1.652 2.638 +0.56 -0.17", "O18 4.240 1.471 1.471 -1.10 -0.17", "Cu19 -5.217 -1.597 -1.607 +0.55 +0.19", "Cu20 -3.116 -3.735 -1.621 +0.55 +0.16", "Cu21 -3.122 -1.616 -3.765 +0.55 +0.17"]}, "references": {"Cl_O(+1)": "One Cl lies on a 4-fold site of O, with 4 Cu at 2.13 Å.", "N_O(-1)": "One N lies on a 4-fold site of O, with 4 Cu at 1.81 Å."}, "primitive_cell_Å": ["4.2470 0.0000 0.0000", "0.0000 4.2470 0.0000", "0.0000 0.0000 4.2470"], "supercell_matrix": [[-2, 1, 2], [2, -2, 1], [2, 1, 2]], "nearest_image_Å": 12.7}, "run_times": ["r²SCAN relaxation in VASP, with core levels and a triplet's single point, 3 runs (120 atoms): 814 to 3,631 s each on 16 vCPUs (AMD EPYC, Intel Xeon).", "r²SCAN relaxation of the perfect cell in VASP, with core levels (120 atoms): 454 s on 16 vCPUs (AMD EPYC).", "r²SCAN single point in VASP, and its Bader charges in critic2, 4 runs (120 atoms): 376 to 588 s each on 16 vCPUs (AMD EPYC, Intel Xeon).", "r²SCAN single points without a core hole and with each, in VASP, from a semilocal warm-up, 5 runs (120 atoms): 505 to 1,115 s each on 16 vCPUs (AMD EPYC).", "HSE06 single point without a core hole, in VASP, from a semilocal warm-up, 4 runs (120 atoms): 1,584 to 2,066 s each on 16 vCPUs (AMD EPYC, Intel Xeon).", "HSE06 single point with a core hole, in VASP, from a semilocal warm-up, 7 runs (120 atoms): 1,105 to 2,855 s each on 16 vCPUs (AMD EPYC, Intel Xeon).", "PBEsol single points without a core hole and with each, in VASP, from a semilocal warm-up, 5 runs (120 atoms): 308 to 1,115 s each on 16 vCPUs (AMD EPYC).", "PBEsol single point without a core hole, in VASP, from a semilocal warm-up (120 atoms): 175 s on 16 vCPUs (AMD EPYC)."]}